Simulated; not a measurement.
{"title": "Selective deposition: binding and first reactions of SiMe₂(C₂H₄CF₃)(NMe₂) [(dimethylamino)dimethyl(3,3,3-trifluoropropyl)silane] on amorphous HfO₂ with 6.7 OH per nm²", "notation": "A star marks what is bound to the surface. Me is methyl, C₂H₄CF₃ is 3,3,3-trifluoropropyl and NMe₂ is dimethylamido.", "series": [{"series": "Selective deposition: SiMe₂(C₂H₄CF₃)(NMe₂) [(dimethylamino)dimethyl(3,3,3-trifluoropropyl)silane] on each surface", "what_changes": "the surface"}, {"series": "Selective deposition: each inhibitor on amorphous HfO₂ with 6.7 OH per nm²", "what_changes": "the inhibitor"}], "method": {"slab": "The slab was cut from a glass that the learned potential PET-MAD-S 1.6 quenched from the melt, and that r²SCAN+rVV10 relaxed to zero stress. Its lower part is held, and carries three split water molecules. That potential placed the water, and annealed the slab, and r²SCAN+rVV10 then chose among several forms. For this record DFT relaxed all but the 49 held atoms of the slab's 105 (Hf₂₈H₁₄O₆₃), in a periodic cell of 11.05 by 10.82 Å at 92° (1.19 nm²) that is 35 Å high.", "dft": "Plane-wave PAW DFT, with a cutoff of 570 eV (around which the plane waves fade out), the Γ point alone, Gaussian smearing of 0.01 eV and a dipole correction. Each gas is one molecule in a box, at the same cutoff. Structures were converged on r²SCAN+rVV10's own forces, to 0.03 eV/Å unless a doubt says otherwise, by our optimiser, in which a learned potential only chooses the next point. Each energy is then a single point with a search for lower electronic states, magnetic ones included. The values in HSE06-D3(BJ), optB88-vdW, rev-vdW-DF2 and ωB97M-V are such single points on r²SCAN+rVV10's structures, and not those methods' own minima or saddles.", "search_for_poses": "Poses of the whole molecule were proposed by the learned potential PET-MAD-S 1.6.0 and another learned potential, from 240 starts and by brief heating. DFT relaxed 6 of the lowest. The bound state is the lowest that stayed whole, of those and of the reactions' own starts, and a lower one may exist.", "search_for_reactions": "The sorts of reaction were chosen by rule, from the molecule's groups and the face's sites. Each was searched with the potential PET-MAD (PET-MAD-S 1.6, learned from r²SCAN without spin), with D3(BJ) added, from many docked starts at a few sites of each kind and from the lowest poses, by climbing from half-made bonds and by driving them. A second search with a learned potential proposed further paths. DFT followed the likeliest paths of the likeliest sorts, going by their tops and by how firmly their products are held. A product is its own path's, where one was joined, and a lower one may lie at another site. A saddle has a negative curvature in DFT, and was followed down on both sides. No barrier was searched for between the gas, the bound state and a path's own start. A lower path, or another reaction altogether, may exist.", "warnings": "The optimiser's points go through the program's interface for dynamics, which can warn of a trajectory's energy whenever the search jumps to an unrelated structure. A real change of electronic state at a given structure shows against its single point, and is then listed as a doubt.", "states": "All of these are r²SCAN+rVV10's, unless a key names another method. An atom's number is its place in the cell, and a bonded neighbour is any atom within about 1.3 times the sum of the covalent radii, which at a saddle can be a mere contact. Energies count from the surface before the step, with any arriving gas far away. An imaginary wavenumber is from DFT's curvature along a direction that the optimiser's model gave, so its size is a lower limit. A slab's gap and edges are those of the whole thin slab at its k-points, surface states and underside included, so they aren't the material's own. Where a molecule has no bound empty level, its LUMO is a state of its box. The dipole is the whole cell's, and is positive where its positive end is on top. Lists of vibrations hold the other atoms still, and so can give a smaller imaginary one. Positions are those of the molecule and the atoms that hold it, with the vacuum along +z."}, "known_errors": ["This method's transition states missed our check against measurements: r²SCAN+rVV10 put 18 of 19, mostly of small molecules on silicon and metals, lower against the gas than experiments do, and was off by 0.38 eV on average (76% of their mean size, or 3.7 decades in a rate at 250 °C), and rev-vdW-DF2 by 0.30 eV (59%). A second check judged r²SCAN+rVV10's mean errors by pass marks that we fixed beforehand. Its measurements are mostly of small molecules, and its desorptions mostly of weakly bound ones, near 200 K. The 55 free-energy barriers to desorption from metals were 22% off, mostly too high, which passes, but is no better than guessing one value for all (rev-vdW-DF2 was 30% off, mostly too low, and misses). Without Au and Ag r²SCAN+rVV10's error is 32%, which would miss. The 31 on bare oxides and graphite were 18% off, which passes (rev-vdW-DF2 was 29% off, and misses). The 20 prefactors of desorption were 1.5 decades off, mostly too high, which only just passes, but is no better than guessing one value for all. The 16 free-energy barriers to a first reaction on metals were 26% off, mostly too low, which misses (rev-vdW-DF2 was 26% off, mostly too low, and misses). The 14 free-energy barriers to a layer's decomposition on metals were 51% off, mostly too high, which misses, and is no better than guessing one value for all (rev-vdW-DF2 was 50% off, and misses). The worst was four times too high, in a perfect layer that left its fragments no free site, and 3 more layers gave no value. The 10 chances that a precursor reacts at a collision were 4.2 decades off, too high in 8, which misses, and is no better than guessing one value for all (rev-vdW-DF2 was 4.0 decades off, too high in 8, and misses). About half of those references are our estimates from the dose that saturates a face, whereas the calculation is for its best site. The 12 chances that H₂ or CH₄ reacts at a collision with a metal were 1.6 decades off, too high in 12, which passes (rev-vdW-DF2 was 1.0 decades off, too high in 10, and passes). The 43 full layers' densities were 27% off, which misses. On metals the outcome was right for 42 of 43 molecules that react on heating, and 18 of 27 that leave whole, which misses. Another 5 of its slowest cases hadn't ended. No rate was checked for a precursor of Mo, Ru or Hf, on a native oxide, or for any precursor on a layer.", "In r²SCAN+rVV10, 39 bound states moved by 0.02 eV on average (1% of the binding), and by 0.2 eV at most. The tops of 34 fastest reactions moved by 0.11 eV (11% of the barrier): four were lower by 0.1 to 0.5 eV, and three were higher, the worst by 0.8 and 1.2 eV. Once a slower reaction's top fell by 0.5 eV, which made it the fastest. Both searches share their potentials and their rules for sites, so they can miss the same path.", "Outside the rates, energies are electronic ones, extrapolated to no smearing, with no zero-point, thermal or entropy terms and no spin–orbit coupling. They hold for this slab and coverage, and the slab's size wasn't varied for this case.", "The face is one ideal slab, without steps, defects or impurities other than any that its description names, and it carries one such molecule in each cell.", "These are calculated steps on ideal slabs, and no forecast of whether or where a film grows, even where the methods agree. A rule that we built on such steps called 22 of 50 published cases of selective deposition rightly (44%), where always saying “no selectivity” gets 25."], "doubts": ["This is one patch of 1.2 nm² of one glass, whose sites differ from each other and from other patches'."], "binding": {"value": {"quantity": "adsorption energy, which is negative where it binds. With its sign turned it's the barrier to desorption, if none lies in the way of adsorption", "eV": {"r²SCAN+rVV10": -1.37, "HSE06-D3(BJ)": -1.44, "optB88-vdW": -1.43, "rev-vdW-DF2": -1.04, "ωB97M-V": -1.51}, "agreement": "The slab's 5 methods with dispersion agree on the sign, and span 0.47 eV, or 34% of r²SCAN+rVV10's value."}, "relaxed_poses_above_the_lowest_in_r²SCAN+rVV10_eV": "0.00, 0.04, 0.08, 0.08, 0.13, 0.27. These are the relaxations' own energies, before any search for a lower magnetic state.", "held_by": "1 bond between its N and the face's Hf", "shortest_distances_Å": {"its N to the face's Hf": 2.68}, "its_most_stretched_bond": "Si–N, by 4%", "states": {"the surface alone": {"bonded_neighbours_Å": {"Hf60": "O63 2.06, O50 2.10, O53 2.11, O41 2.12, O75 2.13, O76 2.14, O57 2.23", "Hf73": "O59 1.95, O63 2.05, O76 2.08, O77 2.09, O66 2.20, O67 2.23"}, "bader_charges_e": {"Hf60": 2.67, "Hf73": 2.67}, "gap_eV": {"r²SCAN+rVV10": 4.29, "HSE06-D3(BJ)": 5.31}, "band_edges_from_the_vacuum_eV": {"r²SCAN+rVV10": {"highest_filled": -5.69, "lowest_empty": -1.4}, "HSE06-D3(BJ)": {"highest_filled": -6.39, "lowest_empty": -1.07}}, "dipole_e_Å": 0.45}, "the free molecule": {"bonded_neighbours_Å": {"Si106": "N126 1.73, C111 1.87, C107 1.87, C120 1.88", "N126": "C127 1.45, C125 1.45, Si106 1.73", "H128": "C125 1.10"}, "bader_charges_e": {"Si106": 3.01, "N126": -1.52, "H128": -0.01}, "homo_lumo_gap_eV": {"r²SCAN+rVV10": 4.96, "HSE06-D3(BJ)": 5.33}}, "the bound molecule": {"bonded_neighbours_Å": {"Hf60": "O63 2.06, O41 2.10, O50 2.10, O76 2.12, O53 2.12, O75 2.13, O57 2.24", "Hf73": "O59 2.01, O63 2.06, O76 2.07, O77 2.11, O66 2.23, O67 2.28, N126 2.68", "Si106": "N126 1.80, C107 1.87, C111 1.88, C120 1.88", "N126": "C125 1.48, C127 1.48, Si106 1.80, Hf73 2.68", "H128": "C125 1.09"}, "bader_charges_e": {"Hf60": 2.67, "Hf73": 2.69, "Si106": 2.98, "N126": -1.48, "H128": -0.01, "sum over the atoms from the gas": 0.0}, "gap_eV": {"r²SCAN+rVV10": 4.34, "HSE06-D3(BJ)": 5.18}, "dipole_e_Å": 0.7}}, "vibrations": {"method": "r²SCAN+rVV10, harmonic, with imaginary wavenumbers written as negative", "moving_atoms": "C7H16F3NSi", "zero_point_energy_less_the_reactants_eV": 0.09, "wavenumbers_per_cm": [3166, 3132, 3128, 3103, 3094, 3091, 3086, 3057, 3056, 3039, 3035, 3022, 3018, 3000, 2979, 2952, 1513, 1505, 1491, 1477, 1468, 1464, 1457, 1452, 1448, 1445, 1442, 1422, 1371, 1343, 1274, 1265, 1256, 1247, 1226, 1203, 1181, 1123, 1122, 1090, 1060, 1046, 1033, 924, 913, 859, 842, 812, 786, 753, 750, 687, 679, 671, 639, 591, 544, 535, 454, 406, 385, 361, 353, 334, 325, 267, 254, 243, 240, 209, 206, 192, 168, 146, 133, 114, 105, 89, 82, 56, 56, 52, 30, 25]}, "positions_Å": "O41 9.66 10.99 12.25; O50 11.73 12.30 12.33; O53 10.66 13.97 14.18; O57 11.49 9.89 13.71; O59 6.69 10.48 13.56; Hf60 10.47 11.87 13.96; O63 8.55 12.54 14.28; O66 6.26 12.72 15.15; O67 7.93 8.76 14.87; Hf73 7.64 10.98 15.26; O75 12.30 12.05 15.06; O76 9.65 10.49 15.34; O77 6.06 10.60 16.61; Si106 8.55 10.86 18.91; C107 6.87 10.77 19.71; H108 6.60 11.73 20.15; H109 6.89 10.04 20.52; H110 6.09 10.48 19.01; C111 9.76 11.44 20.22; H112 10.80 11.37 19.91; H113 9.57 12.47 20.51; H114 9.64 10.83 21.12; F115 9.87 6.03 20.17; C116 9.66 6.79 19.07; F117 10.81 6.77 18.37; F118 8.73 6.13 18.34; C119 9.23 8.18 19.46; C120 9.10 9.17 18.29; H121 8.28 8.06 19.98; H122 9.96 8.52 20.19; H123 10.06 9.26 17.78; H124 8.36 8.78 17.58; C125 9.93 12.52 17.32; N126 8.56 12.04 17.55; C127 7.74 13.23 17.87; H128 9.93 13.17 16.44; H129 10.29 13.13 18.17; H130 10.62 11.70 17.15; H131 8.13 13.76 18.75; H132 6.71 12.95 18.06; H133 7.75 13.92 17.02"}, "reactions": [{"sort": "exchange of its NMe₂ with the face's O–H", "equation": "O–H* + SiMe₂(C₂H₄CF₃)(NMe₂) → O–SiMe₂(C₂H₄CF₃)* + HNMe₂", "outcome": "DFT joined no sound path from the reactants to the product. A further search near the proposed top found a saddle.", "doubts": ["Some of these results are doubtful; see the notes after them."], "values": [{"quantity": "barrier, from the bound molecule to the highest saddle", "eV": {"r²SCAN+rVV10": 0.95, "HSE06-D3(BJ)": 0.96, "optB88-vdW": 0.87, "rev-vdW-DF2": 0.79, "ωB97M-V": 1.01}, "agreement": "The slab's 5 methods with dispersion span 0.22 eV, or 23% of r²SCAN+rVV10's value."}, {"quantity": "energy of the highest saddle, from the reactants apart", "eV": {"r²SCAN+rVV10": -0.41, "HSE06-D3(BJ)": -0.47, "optB88-vdW": -0.56, "rev-vdW-DF2": -0.25, "ωB97M-V": -0.5}, "agreement": "The slab's 5 methods with dispersion agree on the sign, and span 0.31 eV, or 76% of r²SCAN+rVV10's value."}, {"quantity": "reaction energy with the by-product in the gas, from the reactants apart", "eV": {"r²SCAN+rVV10": -1.41, "HSE06-D3(BJ)": -1.41, "optB88-vdW": -1.4, "rev-vdW-DF2": -1.15, "ωB97M-V": -1.44}, "agreement": "The slab's 5 methods with dispersion agree on the sign, and span 0.29 eV, or 21% of r²SCAN+rVV10's value."}], "states": [{"state": "the saddle", "lengths_Å": {"H98–N126": 1.03, "Si106–O97": 2.19, "O97–H98": 2.09, "Si106–N126": 1.9}, "imaginary_wavenumber_per_cm": 74, "bonded_neighbours_Å": {"O97": "Hf55 2.08, Hf79 2.09, Si106 2.19", "H98": "N126 1.03", "Si106": "C111 1.87, C107 1.87, C120 1.96, N126 1.90, O97 2.19", "N126": "H98 1.03, C125 1.48, C127 1.48, Si106 1.90"}, "bader_charges_e": {"O97": -1.38, "H98": 0.48, "Si106": 2.97, "N126": -1.32}, "gap_eV": {"r²SCAN+rVV10": 4.25, "HSE06-D3(BJ)": 5.19}, "dipole_e_Å": 0.6}, {"state": "the surface after the step", "is": "a minimum", "lengths_Å": {"Si106–O103": 1.63}, "bonded_neighbours_Å": {"O103": "Si106 1.63, Hf55 2.03", "Si106": "O103 1.63, C111 1.87, C107 1.87, C120 1.90"}, "bader_charges_e": {"O103": -1.54, "Si106": 3.05}, "gap_eV": {"r²SCAN+rVV10": 4.29, "HSE06-D3(BJ)": 5.36}, "band_edges_from_the_vacuum_eV": {"r²SCAN+rVV10": {"highest_filled": -5.6, "lowest_empty": -1.31}, "HSE06-D3(BJ)": {"highest_filled": -6.3, "lowest_empty": -0.95}}, "dipole_e_Å": 0.5}], "vibrations_at_its_top": {"method": "r²SCAN+rVV10, harmonic, with imaginary wavenumbers written as negative", "moving_atoms": "C7H19F3NO3Si", "zero_point_energy_less_the_reactants_eV": 0.14, "wavenumbers_per_cm": [3743, 3729, 3330, 3164, 3141, 3138, 3128, 3116, 3098, 3093, 3083, 3075, 3046, 3044, 3042, 3032, 3012, 3005, 3000, 1510, 1503, 1497, 1489, 1482, 1469, 1461, 1455, 1449, 1445, 1441, 1430, 1404, 1364, 1334, 1294, 1277, 1273, 1270, 1245, 1222, 1196, 1129, 1109, 1073, 1048, 1046, 1029, 1022, 912, 895, 856, 851, 820, 807, 791, 773, 707, 695, 657, 654, 644, 599, 571, 559, 544, 525, 516, 505, 495, 469, 452, 444, 409, 401, 369, 363, 347, 325, 317, 311, 303, 295, 285, 267, 254, 240, 215, 201, 188, 185, 154, 147, 137, 114, 79, 70, 61, 47, 42, 32, 24, -71]}, "positions_Å": {"the saddle": "Hf55 4.11 4.63 16.85; Hf79 1.87 3.34 15.22; O97 2.35 3.59 17.23; H98 1.33 5.31 17.80; O103 4.76 5.47 18.59; H104 -5.62 5.07 19.15; Si106 0.85 3.24 18.80; C107 2.26 2.57 19.84; H108 3.24 2.89 19.50; H109 2.22 1.48 19.76; H110 2.13 2.81 20.90; C111 -0.02 2.15 17.55; H112 -0.71 2.72 16.92; H113 0.67 1.60 16.90; H114 -0.62 1.41 18.07; F115 -3.02 2.70 21.74; C116 -3.05 3.48 20.65; F117 -4.32 3.38 20.13; F118 -2.93 4.76 21.08; C119 -2.02 3.12 19.63; C120 -0.57 3.18 20.14; H121 -2.27 2.11 19.29; H122 -2.20 3.78 18.78; H123 -0.48 4.01 20.86; H124 -0.39 2.28 20.74; C125 -0.47 5.83 18.58; N126 0.84 5.14 18.69; C127 1.64 5.73 19.78; H128 -0.30 6.87 18.31; H129 -1.06 5.37 17.79; H130 -0.99 5.77 19.53; H131 2.68 5.40 19.70; H132 1.22 5.44 20.74; H133 1.61 6.82 19.69", "the surface after the step": "Hf55 4.19 4.65 16.81; Hf79 1.86 3.32 15.16; O97 2.35 3.59 17.25; H98 1.66 4.15 17.63; O103 5.02 5.40 18.50; Si106 5.98 5.23 19.81; C107 4.97 4.64 21.26; H108 4.21 5.37 21.53; H109 5.59 4.46 22.14; H110 4.45 3.70 21.02; C111 6.81 6.85 20.21; H112 7.46 7.19 19.41; H113 6.07 7.63 20.38; H114 7.41 6.76 21.12; F115 9.92 2.77 19.03; C116 9.09 2.97 17.98; F117 9.89 3.18 16.91; F118 8.47 1.78 17.75; C119 8.11 4.08 18.20; C120 7.34 3.94 19.52; H121 8.69 5.01 18.19; H122 7.45 4.09 17.33; H123 6.94 2.92 19.60; H124 8.03 4.02 20.36"}, "notes_on_the_results": {"doubts": ["Its saddle is that of one stage of the reaction, and wasn't joined to the reactants and the product, so a higher one may lie on the way."]}}, {"sort": "scission of its Si–NMe₂ bond", "equation": "SiMe₂(C₂H₄CF₃)(NMe₂) → SiMe₂(C₂H₄CF₃)* + NMe₂*", "reacting_bonds": {"where_the_path's_search_began": "with the molecule's Si brought to an OH bonded to two Hf, and its N to a Hf atom bonded to six O, across the bond between those", "bonds_to_form": ["Si106–O77", "N126–Hf73"], "bonds_to_break": ["Si106–N126"], "bonds_free_to_break_or_stay": ["O77–Hf73"]}, "outcome": "Two saddles were found on the path.", "doubts": ["Some of these results are doubtful; see the notes after them."], "values": [{"quantity": "barrier, from the bound molecule to the highest saddle", "eV": {"r²SCAN+rVV10": 0.87, "HSE06-D3(BJ)": 0.96, "optB88-vdW": 0.89, "rev-vdW-DF2": 0.88, "ωB97M-V": 0.9}, "agreement": "The slab's 5 methods with dispersion span 0.09 eV, or 10% of r²SCAN+rVV10's value."}, {"quantity": "energy of the highest saddle, from the reactants apart", "eV": {"r²SCAN+rVV10": -0.49, "HSE06-D3(BJ)": -0.48, "optB88-vdW": -0.54, "rev-vdW-DF2": -0.16, "ωB97M-V": -0.61}, "agreement": "The slab's 5 methods with dispersion agree on the sign, and span 0.45 eV, or 92% of r²SCAN+rVV10's value."}, {"quantity": "reaction energy with all the products on the surface, from the reactants apart", "eV": {"r²SCAN+rVV10": -0.72, "HSE06-D3(BJ)": -0.69, "optB88-vdW": -0.75, "rev-vdW-DF2": -0.32, "ωB97M-V": -0.79}, "agreement": "The slab's 5 methods with dispersion agree on the sign, and span 0.47 eV, or 65% of r²SCAN+rVV10's value."}], "notes": ["Where two minima follow each other on the path, the saddle between them wasn't located. They can differ in conformation or in bonding."], "states": [{"state": "saddle 2", "is": "a saddle", "energy_eV": -0.49, "lengths_Å": {"Si106–O77": 2.02, "N126–Hf73": 2.41, "Si106–N126": 1.92, "O77–Hf73": 2.08}, "angles_deg": {"N126–Si106–O77": 79, "Hf73–O77–Si106": 106, "Si106–N126–Hf73": 98, "O77–Hf73–N126": 67}, "imaginary_wavenumber_per_cm": 60, "bonded_neighbours_Å": {"Hf73": "O59 2.05, O63 2.07, O76 2.07, O77 2.08, O66 2.23, O67 2.34, N126 2.41", "O77": "Si106 2.02, Hf73 2.08, Hf74 2.16", "Si106": "C120 1.91, C107 1.92, C111 1.93, N126 1.92, O77 2.02", "N126": "C125 1.47, C127 1.48, Si106 1.92, Hf73 2.41"}, "bader_charges_e": {"Hf73": 2.68, "O77": -1.43, "Si106": 2.98, "N126": -1.41, "sum over the atoms from the gas": 0.01}, "gap_eV": {"r²SCAN+rVV10": 4.18, "HSE06-D3(BJ)": 5.16}, "dipole_e_Å": 0.41, "other_bonds_since_the_reactants": "Hf71–F118 and O100–H105 formed, and O77–H105 parted"}, {"state": "the path's end", "is": "a minimum", "energy_eV": -0.72, "lengths_Å": {"Si106–O77": 1.67, "N126–Hf73": 2.14, "Si106–N126": 3.32, "O77–Hf73": 2.26}, "bonded_neighbours_Å": {"Hf73": "O76 2.06, O63 2.07, O59 2.16, O66 2.18, O77 2.26, O67 2.48, N126 2.14", "O77": "Si106 1.67, Hf74 2.22, Hf73 2.26", "Si106": "O77 1.67, C111 1.86, C107 1.87, C120 1.90", "N126": "C127 1.44, C125 1.45, Hf73 2.14"}, "bader_charges_e": {"Hf73": 2.68, "O77": -1.58, "Si106": 3.03, "N126": -1.24, "sum over the atoms from the gas": 0.16}, "gap_eV": {"r²SCAN+rVV10": 2.93, "HSE06-D3(BJ)": 3.84}, "dipole_e_Å": 0.59, "other_bonds_since_the_reactants": "Hf71–F118 and O100–H105 formed, and O77–H105 parted"}], "notes_on_the_results": {"doubts": ["Si106–N126 parted between intermediate 3 and the path's end, where no saddle was located, so the saddles given are those of other parts of the step.", "By intermediate 1, O77–H105 parted too. The energies include that."]}}], "rates": {"about": "Rates are by transition-state theory, from each named method's energies on r²SCAN+rVV10's structures, with a value for each temperature. The spread is the range of the methods' logarithms. rev-vdW-DF2 and optB88-vdW are close kin, so their agreement shows little. Gases are ideal, with their translation, rigid rotation, symmetry number and spin. Calculated vibrations are r²SCAN+rVV10's harmonic ones, of the whole molecule and of the surface's light atoms that it engages. A small imaginary one counts as real, and any under 50 cm⁻¹ is raised to that. Estimated vibrations come from a rule of ours, which turns a gas's rigid motions into soft vibrations and is fitted to calculated ones, so their prefactors are only typical ones. On 919 calculated states, most of them outside that fit, it misses the free energy's thermal part by 12% on average (about 13-fold in a rate at 280 °C), and by far more with bulky ligands, so it's shifted to match a like calculated state where there is one. Every site is taken to cover 0.2 nm², to match the calculated one, to ignore its neighbours and to trap each molecule that strikes it while it's empty. Desorption follows from that by detailed balance. “At once” marks a constant over kT/h, about 10¹³ s⁻¹, where this theory fails and no spread is given. A reaction's rate is how fast an unreacted site is converted for good, if that were its only reaction. A product can fall back until its by-product leaves, or until a further step uses it up, which is assumed to take a second. Only the time that a site spends unreacted is counted, so a rate can exceed that step's. The rate includes the wait for a molecule, so it can't exceed the collisions, and methods that all reach that limit may still differ on the barrier. Tunnelling, other conformers and a weakly bound molecule's free gliding are left out, so the spread isn't the whole error. These are single steps on an ideal face, and not rates of growth.", "celsius": [150, 250, 350, 450], "gas_pressure_Pa": 10, "log10_collisions_with_a_site_per_second": [4.3, 4.2, 4.2, 4.1], "the_whole_molecule": {"vibrations": "calculated", "entropy_of_adsorption_J_per_mol_K_at_250_C_and_1_bar": -233, "desorption": {"log10_prefactor_per_second_at_250_C": 20.2, "arrhenius_activation_energy_eV_at_250_C": {"r²SCAN+rVV10": 1.23, "rev-vdW-DF2": 0.91, "optB88-vdW": 1.3, "HSE06-D3(BJ)": 1.31, "ωB97M-V": 1.38}, "log10_rate_constant_per_second": {"r²SCAN+rVV10": [5.5, 8.3, 10.2, 11.5], "rev-vdW-DF2": [9.3, 11.4, 12.8, "at once"], "optB88-vdW": [4.7, 7.6, 9.6, 11.1], "HSE06-D3(BJ)": [4.6, 7.6, 9.6, 11.0], "ωB97M-V": [3.7, 6.9, 9.0, 10.5], "spread": [5.6, 4.5, 3.8, null]}}, "log10_share_of_sites_taken_if_it_did_not_react": {"r²SCAN+rVV10": [-1.2, -4.1, -6.0, -7.4], "rev-vdW-DF2": [-5.0, -7.2, -8.6, -9.6], "optB88-vdW": [-0.5, -3.4, -5.5, -6.9], "HSE06-D3(BJ)": [-0.5, -3.4, -5.4, -6.9], "ωB97M-V": [-0.1, -2.7, -4.8, -6.4], "spread": [4.9, 4.5, 3.8, 3.2]}}, "reactions": [{"equation": "O–H* + SiMe₂(C₂H₄CF₃)(NMe₂) → O–SiMe₂(C₂H₄CF₃)* + HNMe₂", "vibrations": "calculated", "over_its_transition_state_from_the_bound_molecule": {"log10_prefactor_per_second_at_250_C": 12.2, "arrhenius_activation_energy_eV_at_250_C": {"r²SCAN+rVV10": 0.99, "rev-vdW-DF2": 0.83, "optB88-vdW": 0.91, "HSE06-D3(BJ)": 1.0, "ωB97M-V": 1.05}, "log10_rate_constant_per_second": {"r²SCAN+rVV10": [0.4, 2.6, 4.2, 5.3], "rev-vdW-DF2": [2.3, 4.2, 5.5, 6.4], "optB88-vdW": [1.3, 3.4, 4.8, 5.8], "HSE06-D3(BJ)": [0.2, 2.5, 4.1, 5.2], "ωB97M-V": [-0.4, 2.0, 3.7, 4.8], "spread": [2.7, 2.2, 1.8, 1.6]}}, "log10_chance_that_a_colliding_molecule_reacts_before_it_leaves": {"r²SCAN+rVV10": [-5.1, -5.7, -6.0, -6.3], "rev-vdW-DF2": [-7.0, -7.2, -7.3, -7.4], "optB88-vdW": [-3.4, -4.3, -4.9, -5.3], "HSE06-D3(BJ)": [-4.4, -5.1, -5.5, -5.9], "ωB97M-V": [-4.0, -4.8, -5.3, -5.7], "spread": [3.6, 2.9, 2.4, 2.1]}, "log10_rate_per_site_per_second_if_it_were_the_only_reaction": {"r²SCAN+rVV10": [-0.9, -1.4, -1.9, -2.1], "rev-vdW-DF2": [-2.7, -3.0, -3.2, -3.3], "optB88-vdW": [0.7, -0.1, -0.7, -1.1], "HSE06-D3(BJ)": [-0.3, -0.9, -1.4, -1.7], "ωB97M-V": [-0.5, -0.6, -1.1, -1.5], "spread": [3.4, 2.9, 2.5, 2.2]}}, {"equation": "SiMe₂(C₂H₄CF₃)(NMe₂) → SiMe₂(C₂H₄CF₃)* + NMe₂*", "note": "By r²SCAN+rVV10 at 150 °C its product mostly falls back, so its rate rests on the assumed further step, and would be higher if that is quicker.", "vibrations": "calculated and estimated", "over_its_transition_state_from_the_bound_molecule": {"log10_prefactor_per_second_at_250_C": 12.2, "log10_rate_constant_per_second": {"r²SCAN+rVV10": [1.3, 3.4, 4.8, 5.8], "rev-vdW-DF2": [1.2, 3.3, 4.7, 5.8], "optB88-vdW": [1.1, 3.2, 4.6, 5.7], "HSE06-D3(BJ)": [0.2, 2.5, 4.1, 5.2], "ωB97M-V": [1.0, 3.1, 4.6, 5.6], "spread": [1.1, 0.9, 0.7, 0.6]}}, "log10_rate_per_site_per_second_if_it_were_the_only_reaction": {"r²SCAN+rVV10": [-9.8, -11.1, -12.1, -12.8], "rev-vdW-DF2": [-14.5, -15.0, -15.3, -15.5], "optB88-vdW": [-9.5, -10.8, -11.8, -12.5], "HSE06-D3(BJ)": [-10.2, -11.4, -12.3, -13.0], "ωB97M-V": [-9.5, -10.4, -11.5, -12.3], "spread": [5.0, 4.6, 3.8, 3.2]}}]}, "run_times": ["placing of the adsorbate's starts, by geometry alone: 5 s on 4 vCPUs (Intel Xeon).", "relaxations with a learned potential, and not DFT, 2 runs (133 atoms): 2 to 55 s each on one shared H100.", "anneals by molecular dynamics, and relaxations with a learned potential, and not DFT, 3 runs (123 to 133 atoms): 17 to 59 s each on one shared H100.", "search for poses with the learned potential PET-MAD-S 1.6.0 and D3 (133 atoms): 1,457 s on 16 vCPUs (Intel Xeon).", "r²SCAN+rVV10 relaxation, with the learned potential PET-MAD choosing the steps, 13 runs (105 to 133 atoms): 75 to 614 s each on 16 vCPUs (AMD EPYC, Intel Xeon).", "r²SCAN+rVV10 single point, with a search for lower electronic states, 16 runs (105 to 133 atoms): 112 to 775 s each on 16 vCPUs (AMD EPYC, Intel Xeon).", "r²SCAN+rVV10 relaxation of a molecule in the DFT code, with the learned potential PET-MAD choosing the steps (28 atoms): 38 s on 16 vCPUs (AMD EPYC).", "r²SCAN+rVV10 single point of a molecule in the DFT code, with a search for lower electronic states (28 atoms): 46 s on 16 vCPUs (AMD EPYC).", "search for the step's paths with the learned potential PET-MAD and D3(BJ), 2 runs (133 atoms): 6,506 to 7,935 s each on 16 vCPUs (AMD EPYC).", "first guesses at the step's saddles with the learned potential PET-MAD and D3(BJ), 2 runs (133 atoms): 433 to 502 s each on 16 vCPUs (AMD EPYC, Intel Xeon).", "searches for saddles and their ends with a learned potential, and not DFT, 6 runs (133 atoms): 39 to 379 s each on one shared H100.", "turning groups about their bonds, with no energies, 2 runs: 5 s each on 4 vCPUs (Intel Xeon).", "checks of the proposed structures with the learned potential PET-MAD and D3(BJ), 2 runs (133 atoms): 626 to 841 s each on 8 vCPUs (AMD EPYC).", "r²SCAN+rVV10 search for saddles and their ends in the DFT code, with the learned potential PET-MAD choosing the steps, 2 runs (133 atoms): 5,358 to 29,141 s each on 32 vCPUs (AMD EPYC, Intel Xeon).", "search for the lowest product with the learned potential PET-MAD and D3(BJ) (133 atoms): 883 s on 16 vCPUs (Intel Xeon).", "r²SCAN+rVV10 relaxation of a molecule in the DFT code, with the learned potential PET-MAD choosing the steps (10 atoms): 38 s on 8 vCPUs (Intel Xeon).", "r²SCAN+rVV10 single point of a molecule in the DFT code, with a search for lower electronic states (10 atoms): 37 s on 8 vCPUs (Intel Xeon).", "r²SCAN+rVV10 search near a path's top in the DFT code, with the learned potential PET-MAD choosing the steps (133 atoms): 933 s on 16 vCPUs (Intel Xeon).", "rev-vdW-DF2 single point, with a search for lower electronic states, 4 runs (105 to 133 atoms): 67 to 219 s each on 16 vCPUs (AMD EPYC, Intel Xeon).", "optB88-vdW single point, with a search for lower electronic states, 4 runs (105 to 133 atoms): 70 to 253 s each on 16 vCPUs (AMD EPYC, Intel Xeon).", "HSE06-D3(BJ) single point, with a search for lower electronic states, 3 runs (123 to 133 atoms): 882 to 1,349 s each on 16 vCPUs (Intel Xeon).", "ωB97M-V single point, with a search for lower electronic states, 3 runs (123 to 133 atoms): 2,861 to 3,522 s each on 16 vCPUs (AMD EPYC, Intel Xeon).", "rev-vdW-DF2 single point of a molecule in the DFT code, with a search for lower electronic states (28 atoms): 48 s on 16 vCPUs (Intel Xeon).", "optB88-vdW single point of a molecule in the DFT code, with a search for lower electronic states (28 atoms): 66 s on 16 vCPUs (AMD EPYC).", "HSE06-D3(BJ) single point of a molecule in the DFT code, with a search for lower electronic states (28 atoms): 56 s on 16 vCPUs (AMD EPYC).", "ωB97M-V single point of a molecule in the DFT code, with a search for lower electronic states (28 atoms): 111 s on 16 vCPUs (AMD EPYC).", "rev-vdW-DF2 single point of a molecule in the DFT code, with a search for lower electronic states (10 atoms): 26 s on 8 vCPUs (Intel Xeon).", "optB88-vdW single point of a molecule in the DFT code, with a search for lower electronic states (10 atoms): 27 s on 8 vCPUs (Intel Xeon).", "HSE06-D3(BJ) single point of a molecule in the DFT code, with a search for lower electronic states (10 atoms): 37 s on 8 vCPUs (Intel Xeon).", "ωB97M-V single point of a molecule in the DFT code, with a search for lower electronic states (10 atoms): 95 s on 8 vCPUs (Intel Xeon).", "HSE06-D3(BJ) single point, with a search for lower electronic states (105 atoms): 25 s on one H200.", "ωB97M-V single point, with a search for lower electronic states (105 atoms): 52 s on one H100.", "rev-vdW-DF2 single points on 4 structures in the DFT code, with a search for lower electronic states (133 atoms): 948 s on 16 vCPUs (Intel Xeon).", "optB88-vdW single points on 4 structures in the DFT code, with a search for lower electronic states (133 atoms): 487 s on 16 vCPUs (Intel Xeon).", "HSE06-D3(BJ) single points on 4 structures in the DFT code, with a search for lower electronic states (133 atoms): 2,720 s on 16 vCPUs (AMD EPYC).", "ωB97M-V single points on 4 structures in the DFT code, with a search for lower electronic states (133 atoms): 18,360 s on 16 vCPUs (Intel Xeon).", "r²SCAN+rVV10 force constants by finite differences in the DFT code, 10 runs (28 to 133 atoms): 620 to 3,534 s each on 16 vCPUs (AMD EPYC, Intel Xeon).", "r²SCAN+rVV10 force constants by finite differences in the DFT code (10 atoms): 697 s on 8 vCPUs (Intel Xeon)."]}